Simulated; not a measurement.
{"formula": "CaAu4Ge", "space_group": "Pmma", "property": "Mössbauer parameters", "of": {"nucleus": "197Au"}, "method": {"name": "r²SCAN", "program": "dft", "known_error": "Those of linear gold(I) were 11 to 38% too small, and those of square-planar gold(III) up to 1.9 mm/s off, most of all where the measured one is near zero."}, "notes": ["Spin–orbit coupling is left out, which can move the gradients at and beside Au. In our tests it moved some heavy elements' by next to nothing, and Bi's in Bi₂Se₃ by over half.", "Where the asymmetry is near 1, the signs and Vzz's axis say little.", "The line was fitted to shifts from −1.47 to +2.45 mm/s, so one outside that range may be further off."], "values": {"sites": {"Au1": {"isomer_shift_mm_per_s": null, "quadrupole_splitting_mm_per_s": -1.35, "Vzz_1e21_V_per_m2": -12.5, "asymmetry": 0.28, "Vzz_axis": "at 14° to its shortest bond (to Ge)"}, "Au2": {"isomer_shift_mm_per_s": null, "quadrupole_splitting_mm_per_s": 1.04, "Vzz_1e21_V_per_m2": 8.59, "asymmetry": 0.96, "Vzz_axis": "along c"}, "Au3": {"isomer_shift_mm_per_s": null, "quadrupole_splitting_mm_per_s": 1.42, "Vzz_1e21_V_per_m2": 12.6, "asymmetry": 0.64, "Vzz_axis": "along b"}}}, "structure": {"cell": {"a": 7.547, "b": 4.003, "c": 7.95}, "sites": [["Ca", "2e", 0.25, 0, 0.4017], ["Au", "2a", 0, 0, 0], ["Au", "2f", 0.25, 0.5, 0.1158], ["Au", "4j", 0.0567, 0.5, 0.6671], ["Ge", "2e", 0.25, 0, 0.7908]], "relaxed_in": "r²SCAN", "starting_structure": "a calculated one from the Alexandria database"}, "ground_state": {"method": "r²SCAN", "program": "dft", "energy_above_hull_meV_per_atom": 79, "magnetic_order": "none"}, "notes_on_the_results": {"notes": ["The parameters are for atoms at rest. Velocities are for the γ ray of 77.3 keV. The splitting has the sign of eQVzz, for the ground level's tabulated quadrupole moment Q of +547 mb (Stone, IAEA, INDC(NDS)-0833, 2021). A site's number counts its element's sites in the structure's order.", "At Au1 the isomer shift comes out as +2.01 mm/s.", "At Au2 the isomer shift comes out as +2.10 mm/s.", "At Au3 the isomer shift comes out as +3.09 mm/s.", "By Löwdin's projections in the DFT code, Au1's d orbitals hold 9.67 electrons, and dxy + dx²−y² − (dxz + dyz)/2 − dz² is +0.14, with z along the axis of Vzz; Au2's d orbitals hold 9.75 electrons, and dxy + dx²−y² − (dxz + dyz)/2 − dz² is 0.00, with z along the axis of Vzz; Au3's d orbitals hold 9.68 electrons, and dxy + dx²−y² − (dxz + dyz)/2 − dz² is +0.02, with z along the axis of Vzz. These counts move charge from anions to cations, so they compare only between sites with like neighbours, and to about 0.03 electron. A positive imbalance makes Vzz more positive, but uneven p orbitals, which aren't counted, often outweigh it.", "The isomer shift is against a source in Pt, from the density at the nucleus by a straight line that is fitted to the measured shifts of 12 sites. It misses those by nearly a fifth of their range, so the shift isn't given as a value."]}, "run_times": {"this_property": ["r²SCAN single point with electric field gradients (12 atoms, 792 k-points): 85 s on 4 vCPUs (Intel Xeon).", "r²SCAN single point with electric field gradients on a coarser k-mesh as a check (12 atoms, 360 k-points): 69 s on 4 vCPUs (Intel Xeon).", "r²SCAN single point (12 atoms, 400 k-points): 27 s on 16 vCPUs (Intel Xeon).", "Together these used 17 vCPU-minutes."]}}